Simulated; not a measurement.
{"step": "MoH* + H* → Mo* + H2*", "face": "hexagonal MoSi₂(10-11)", "about": "Part of a network of reactions for the thermal atomic layer deposition of MoSi2 on itself. The slab was cut from the crystal at rev-vdW-DF2's lattice (a = 4.612, c = 6.600 Å), and is 6.8 Å thick, with its lowest 45% of atoms held and Si outermost. In rev-vdW-DF2 it had the lowest surface energy, by only 0.7%, of 24 endings of 6 low-index faces that aren't polar, each in its smallest cell, at chemical potentials midway between those of the film's equilibria with its two neighbouring solids. In rev-vdW-DF2's tests of this slab with Cl, CO and an adatom, a finer k-mesh than the energies' moved an energy of adsorption by up to 0.02 eV (1.5%), a wider cell (where the site was the same) by 0.02 eV (1.3%), and more held layers by 0.03 eV (2.0%), where the percentages are of those energies' mean size. The solid MoSi2 of a cycle's reactions is the usual form, against which this one's static energy is +0.028 eV an atom in rev-vdW-DF2. The film is taken to be this form of the crystal, though it may grow in another, or be amorphous.", "method": "Plane-wave PAW DFT in our DFT code. rev-vdW-DF2 made the structures and vibrations, from starts that learned potentials proposed, and r²SCAN+rVV10, optB88-vdW and RPBE are single points on those structures. optB88-vdW is close kin to rev-vdW-DF2, so their agreement shows little, and RPBE has no dispersion, so it binds large fragments too weakly. A star marks what is adsorbed. Each fragment is alone in its cell on a clean face, where a film that grows is crowded and rough. Energies are electronic, with no zero-point energy unless they say so. The slab is Mo18Si42, with its lowest 27 atoms held, in a cell of 1.07 nm² by 22.5 Å, with a dipole correction. Its k-mesh is 2×2 shifted for structures and 3×3 for energies, which are extrapolated from a Gaussian smearing of 0.2 eV. Each energy had a search for lower electronic states. rev-vdW-DF2's also tested for a magnet, and the other methods have spin only where it found one. Wavenumbers are with the slab held still, so by the reduced mass the stretch of a bond to one of its atoms is too low, by up to about half where that atom is much the lighter. Reactants and products are each at their lowest found, and apart, from runs that aren't among those timed here. For a metal complex that any cycle doses, a whole silane, H2, O2, O3 and N2O, that is only among the forms in which it lands from the gas. Atoms count as bonded within 1.22 times the sum of their covalent radii plus 0.1 Å, and hollows of different stacking aren't told apart.", "search": "The learned potential PET-MAD began 18 scans and 40 guesses with the bonds half made, and refined the lowest. Another learned potential climbed from 32 copies of the lowest tops. DFT tried 2 of the lowest paths, and a lower one may exist. Moves between sites and conformers are taken to be faster than the step. One calculator jumped between all these structures, which is the likely cause of any warning on its trajectory's energy.", "known_errors": ["Against 15 barriers of small molecules on Ru, Rh, Ir and NiAl, derived from measurements (three are those of functionals that match molecular beams, one of them RPBE), the mean absolute error was 0.41 eV (46% of the mean size) in rev-vdW-DF2, 0.50 (55%) in r²SCAN+rVV10, 0.35 (39%) in optB88-vdW and 0.16 (18%) in RPBE. On average rev-vdW-DF2 put the 7 from the gas 0.56 eV (77%) too low, the 5 splittings on the surface 0.29 eV (31%) too low and the 3 recombinations 0.28 eV (22%) too high. In rev-vdW-DF2, 29 differences between them of over 0.2 eV (0.87 on average) were 58% off, and 86% had the right sign. So rev-vdW-DF2 missed our pass mark (0.2 eV and 25%, with differences under 50% off and 85% right in sign). RPBE met it. Trends between faces are barely tested. No measured case had a halogen, a precursor or a large ligand, or was on Mo or a silicide.", "In all 26 whole reactions that were checked against tabulated enthalpies (of metal halides, carbonyls and RuO₄), all four methods put the way from the gaseous precursor to the film too far uphill, by a mean 1.6 to 1.9 eV a molecule (47% to 57% of the mean size). Their spread doesn't show this error, and how it's shared among the steps is unknown.", "A random 162 steps were searched again on PET-MAD alone, about three times as hard and from another seed. In rev-vdW-DF2 its top was over 0.1 eV lower (about 14% of a typical barrier) in 24, and that much higher in 11. Only 10 of the lower ones were converged saddles that lead to the products, and those were at most 0.5 eV lower.", "As a test of the program alone, VASP made r²SCAN+rVV10 single points on the same structures for 1099 steps of smaller fragments without spin. Its barriers differed from our DFT code's by a mean 0.004 eV (0.6% of their mean size), and by at most 0.03."], "outcome": "On the lowest proposed path DFT couldn't converge this step's saddle, so the barrier is only an estimate, which may be too high or too low. The top is no stationary point: DFT relaxed it with its reacting coordinates held where PET-MAD's path was highest, and with springs on any other bond within the adsorbate that was about to part. ", "reaction_energy_eV": {"rev-vdW-DF2": 0.6, "r²SCAN+rVV10": 0.99, "optB88-vdW": 0.54, "RPBE": 0.51, "range": "0.48 eV, 73% of their mean size (0.45 eV without RPBE)", "signs": "agree"}, "in_rev-vdW-DF2": {"apart": {"MoH*": "Mo to 1 Mo and 4 Si", "H*": "H to 1 Mo and 1 Si", "Mo*": "Mo to 2 Mo and 4 Si", "H2*": "no bond to the slab"}, "at_the_top": {"bonds_to_the_slab_Å": {"Mo1–Si(s)": [2.35, 2.35, 2.43, 3.09], "Mo1–Mo(s)": [2.57, 3.4]}, "own_bonds_Å": {"H2–H3": 0.74}, "bader_charge_e": 0.02, "bader_charges_e": {"Mo1": 0.03, "H2": -0.02, "H3": 0.0}, "work_function_eV": {"clean": 5.07, "with_it": 4.54}, "d_band_centre_of_the_bonded_atoms_when_clean_eV": -0.2, "largest_move_of_a_slab_atom_Å": 0.36, "wavenumbers_cm-1": "465i 435i 35i 125 142 175 185 224 4377", "structure_Å": "Mo1 0.00 0.00 0.70; H2 -1.72 2.67 2.90; H3 -1.84 3.24 2.43; Mo(s) -1.25 -1.05 -2.28; Mo(s) 1.63 -0.63 -1.19; Si(s) -0.28 1.21 -1.30; Si(s) -2.36 -0.06 0.11; Si(s) -0.56 -2.21 0.10; Si(s) 2.61 1.53 0.05"}}, "notes": ["In r²SCAN+rVV10 the top lies below the reactants or the products, so the barrier is only the rise to the higher of those."], "run_times": ["a search for a fragment's poses with the learned potential PET-MAD (62 atoms): 172 s on 16 vCPUs (Intel Xeon).", "a search for a step's saddles with the learned potential PET-MAD (63 atoms): 1,164 s on 16 vCPUs (Intel Xeon).", "rev-vdW-DF2 search for a saddle and its ends in our DFT code, with the learned potential PET-MAD choosing the steps (63 atoms): 1,933 s on 16 vCPUs (AMD EPYC).", "rev-vdW-DF2 relaxation of a slab in our DFT code (60 atoms): 35 s on 16 vCPUs (Intel Xeon).", "rev-vdW-DF2 single point on a slab in our DFT code, with a search for lower electronic states, 3 runs (60 to 63 atoms): 17 to 202 s each on 16 vCPUs (AMD EPYC).", "r²SCAN+rVV10 single point on a slab in our DFT code, with a search for lower electronic states, 2 runs (60 to 63 atoms): 61 to 85 s each on 16 vCPUs (AMD EPYC, Intel Xeon).", "optB88-vdW single point on a slab in our DFT code, with a search for lower electronic states, 2 runs (60 to 63 atoms): 57 to 101 s each on 16 vCPUs (Intel Xeon).", "RPBE single point on a slab in our DFT code, with a search for lower electronic states, 2 runs (60 to 63 atoms): 34 to 35 s each on 16 vCPUs (Intel Xeon).", "searches for saddles and their ends with a learned potential, and not DFT (63 atoms): 20 s on one shared H100.", "rev-vdW-DF2 force constants of an adsorbate by finite differences in our DFT code (63 atoms): 270 s on 16 vCPUs (Intel Xeon)."]}